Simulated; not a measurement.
{"formula": "TiTa3Nb", "space_group": "C2/m", "property": "orbital make-up of the electronic states", "method": {"name": "r²SCAN, with Löwdin's projections of the states", "program": "our DFT code", "known_error": "In our tests on 61 crystals, our DFT code and VASP agreed within 0.05 eV on a centre and 1 point on a share nine times in ten, but another choice of orbitals often changes a share by 10 to 60% of itself, and typically moves a centre by 0.1 eV, or by 0.3 for an early metal's d and 0.7 for a metal's p."}, "notes": ["Our DFT code projects the states on free atoms' orbitals, made orthogonal by Löwdin's method, and our own script averages over energy, so counts and shares are approximate.", "A shell's centre is the mean energy of the middle 80% of its filled states, over all its element's atoms, and its marks are the means around their 10% and 90% points. Its count includes its share of the bonds, so a formally empty shell has one too.", "Energies are from the Fermi level, and states are counted down to −17 eV. A shell may have gaps between its marks, so its centre is a mean and needn't be a level. Weight in a distant band can pull a mark far out, and the centre too.", "Densities of states are of both spins, and are converged to about 5%, except beside narrow peaks and in dips. Those at the Fermi level are averaged over about 0.1 eV, so beside a steep edge they take in its tail.", "The rest of the states lies in shells that aren't named, such as most elements' outer s, or in no orbital, as between the atoms. Most metals' empty p shells aren't projected on, so their neighbours' counts and shares take in part of that weight.", "These states are calculated without spin–orbit coupling, which would split Ta 5d."], "caution": "The crystal's structure or ground state is in some doubt; see the notes after the results.", "values": {"filled_shells": {"Ti 3d": {"electrons_per_atom": 2.8, "centre_eV": -1.28, "lower_mark_eV": -3.2, "upper_mark_eV": -0.2}, "Ta 5d": {"electrons_per_atom": 4.0, "centre_eV": -1.66, "lower_mark_eV": -3.5, "upper_mark_eV": -0.3}, "Nb 4d": {"electrons_per_atom": 4.4, "centre_eV": -1.68, "lower_mark_eV": -3.6, "upper_mark_eV": -0.4}}, "states_at_the_fermi_level_per_eV_per_atom": 1.34, "mean_states_per_eV_per_atom_in_ranges_from_the_fermi_level": {"−1.5 to 0 eV": 1.59, "−0.3 to 0 eV": 1.54, "0 to 0.3 eV": 1.26, "0 to 1.5 eV": 0.74}, "shares_at_the_fermi_level_percent": {"Ta 5d": 47, "Ti 3d": 24, "Nb 4d": 13, "the rest": 16}, "states_at_the_fermi_level_per_eV_per_atom_of_its_element": {"Ti 3d": 1.58, "Ta 5d": 1.06, "Nb 4d": 0.9}}, "structure": {"cell": {"a": 13.553, "b": 4.634, "c": 5.729, "beta": 97.81}, "sites": [["Ti", "4i", 0.0983, 0, 0.4551], ["Ta", "4i", 0.101, 0, 0.9513], ["Ta", "4i", 0.2986, 0, 0.3449], ["Ta", "4i", 0.4989, 0, 0.2534], ["Nb", "4i", 0.3009, 0, 0.8403]], "relaxed_in": "r²SCAN", "starting_structure": "a calculated one from the Alexandria database"}, "ground_state": {"method": "r²SCAN", "program": "our DFT code", "energy_above_hull_meV_per_atom": 39, "magnetic_order": "ferromagnetic", "kind_of_order_is_decided_in_this_method": false}, "notes_on_the_results": {"notes": ["Within 1.5 eV of the Fermi level the density of states, per eV and atom and averaged over about 0.1 eV, is highest (2.05) at −1.35 eV. It stays above half of that from −1.58 to +0.42 eV, which reaches beyond those 1.5 eV. Within 1.5 eV of the Fermi level it is lowest (0.32) at +1.45 eV.", "The remaining notes are on the crystal's structure and ground state.", "The magnetic order is undecided, since the lowest states are too close to rank with confidence. DFT often gives a metal weak moments that the real one lacks, so this one's may not be real.", "Spin–orbit coupling takes the ground state's largest spin moment from 0.20 to 0.10 μB."]}, "run_times": {"this_property": ["Our DFT code, r²SCAN single point with density of states, 2 runs (10 atoms, 2,700-point k-mesh for the density of states, spin-polarised): 2.4 min (384 k-points) and 4.0 min (1,440 k-points) on 16 vCPUs (AMD EPYC)."]}}